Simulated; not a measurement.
{"formula": "La3Cu4Sn4", "space_group": "Immm", "property": "electric field gradients and quadrupole couplings", "method": {"name": "r²SCAN", "program": "dft", "known_error": "In our tests on 74 crystals, 83 quadrupole couplings of various elements lay typically 10% from the measured ones, and within 25% four times in five, though small ones can be far off."}, "notes": ["The gradients are for atoms at rest. Vzz is the tensor's principal value of largest size. A coupling is the size of eQVzz/h, for the isotope's tabulated quadrupole moment Q (Stone, IAEA, INDC(NDS)-0833, 2021). A site's number counts its element's sites in the structure's order.", "Spin–orbit coupling is left out, which can move the gradients at and beside Sn. In our tests it moved some heavy elements' by next to nothing, and Bi's in Bi₂Se₃ by over half."], "caution": "Some of these results are doubtful; see the notes after them.", "structure": {"cell": {"a": 4.66, "b": 7.077, "c": 15.28}, "sites": [["La", "2a", 0, 0, 0], ["La", "4j", 0.5, 0, 0.3641], ["Cu", "8l", 0, 0.3218, 0.3351], ["Sn", "4h", 0, 0.1975, 0.5], ["Sn", "4i", 0, 0, 0.2166]], "relaxed_in": "r²SCAN", "starting_structure": "a calculated one from the Alexandria database"}, "values": {"sites": {"La1": {"Vzz_1e21_V_per_m2": -5.86, "asymmetry": 0.32, "isotope": "139La", "quadrupole_coupling_size_MHz": 29.2, "highest_NQR_line_MHz": 6.19}, "La2": {"Vzz_1e21_V_per_m2": 4.72, "asymmetry": 0.08, "isotope": "139La", "quadrupole_coupling_size_MHz": 23.5, "highest_NQR_line_MHz": 5.04}, "Cu": {"Vzz_1e21_V_per_m2": -1.66, "asymmetry": 0.72, "Vzz_axis": "at 24° to its shortest bond (to Cu)", "isotope": "63Cu", "quadrupole_coupling_size_MHz": 8.85, "highest_NQR_line_MHz": 4.8}, "Sn1": {"Vzz_1e21_V_per_m2": 10.6, "asymmetry": 0.82}, "Sn2": {"Vzz_1e21_V_per_m2": 11.0, "asymmetry": 0.82}}}, "ground_state": {"method": "r²SCAN", "program": "dft", "energy_above_hull_meV_per_atom": 7, "magnetic_order": "none"}, "notes_on_the_results": {"notes": ["By Löwdin's projections, Cu's d orbitals hold 9.75 electrons, and dxy + dx²−y² − (dxz + dyz)/2 − dz² is +0.01, with z along the axis of Vzz. These counts move charge from anions to cations, so they compare only between sites with like neighbours, and to about 0.03 electron. A positive imbalance makes Vzz more positive, but uneven p orbitals, which aren't counted, often outweigh it.", "At La1, La2, Sn1 and Sn2, a coarser mesh of k-points may change the gradient by up to a quarter, or by 0.04 × 10²¹ V/m² where it is small.", "Where the asymmetry is near 1, Vzz's sign and axis say little."]}, "run_times": {"this_property": ["r²SCAN single point with electric field gradients, 2 runs (11 atoms): 13 s (432 k-points) and 26 s (960 k-points) on 16 vCPUs (AMD EPYC).", "r²SCAN single point (11 atoms, 432 k-points): 15 s on 16 vCPUs (AMD EPYC).", "Together these used 14 vCPU-minutes."]}}